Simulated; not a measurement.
{"formula": "C8H8N18O8", "space_group": "P-1", "property": "band gap", "method": {"name": "HSE06, without phonons or spin–orbit coupling, but for the values that name the coupling", "program": "dft", "known_error": ""}, "notes": ["HSE06's band edges were sought on its k-mesh, at points where the ground state's bands lie at or near their edges, and where its own levels pointed to a narrower gap. So a place that symmetry doesn't fix is usually taken from those bands, and is only rough.", "Coordinates of k are in the reciprocal axes of the conventional cell."], "values": {"band_gap_eV": 2.86, "gap_type": "indirect, but nearly direct", "valence_top_at": "zone-boundary point k = (0, 0, 0.5)", "conduction_bottom_at": "near k = (0.33, 0.24, 0.17)", "least_direct_gap_eV": 2.87, "least_direct_gap_at": "Γ", "band_gap_with_spin_orbit_eV": 2.86}, "structure": {"cell": {"a": 7.411, "b": 7.641, "c": 7.954, "alpha": 75.36, "beta": 76, "gamma": 74.8}, "sites": [["C", "2i", 0.0117, 0.4642, 0.4218], ["C", "2i", 0.1117, 0.3268, 0.2147], ["C", "2i", 0.2656, 0.9012, 0.5749], ["C", "2i", 0.3593, 0.7671, 0.3618], ["H", "2i", 0.0276, 0.0595, 0.6844], ["H", "2i", 0.2103, 0.9922, 0.8058], ["H", "2i", 0.2635, 0.4226, 0.6496], ["H", "2i", 0.4656, 0.2171, 0.3364], ["O", "2i", 0.1781, 0.1828, 0.9813], ["O", "2i", 0.2256, 0.761, 0.1346], ["O", "2i", 0.399, 0.1421, 0.1328], ["O", "2i", 0.5037, 0.5819, 0.1625], ["N", "2i", 0.0646, 0.5916, 0.8073], ["N", "2i", 0.1264, 0.5029, 0.6735], ["N", "2i", 0.1673, 0.3554, 0.3517], ["N", "2i", 0.167, 1.0058, 0.6913], ["N", "2i", 0.2068, 0.8808, 0.4352], ["N", "2i", 0.2381, 0.2092, 0.1006], ["N", "2i", 0.3639, 0.699, 0.2077], ["N", "2i", 0.4469, 0.8013, 0.5763], ["N", "2i", 0.4922, 0.2864, 0.5608]], "relaxed_in": "r²SCAN+rVV10", "starting_structure": "a measured one from the Crystallography Open Database"}, "ground_state": {"method": "r²SCAN+rVV10", "program": "dft", "energy_above_hull_meV_per_atom": 479, "band_gap_eV": 1.9, "magnetic_order": "none"}, "notes_on_the_results": {"notes": ["Spin–orbit coupling doesn't change the gap in r²SCAN on this structure, and so is taken not to change HSE06's."]}, "run_times": {"this_property": ["HSE06 single point with band energies (42 atoms, 3×3×3 k-mesh, bands at 8 k-points): 2.0 min on 16 vCPUs (Intel Xeon).", "r²SCAN single point, 2 runs (42 atoms): 10 s (3×3×3 k-mesh) and 11 s (96 k-points) on 16 vCPUs.", "r²SCAN single point with band energies, 2 runs (42 atoms, 3×3×3 k-mesh): 7 s (bands at 44 k-points) and 13 s (bands at 125 k-points) on 16 vCPUs (AMD EPYC).", "r²SCAN+SOC single point with band energies (42 atoms, 3×3×3 k-mesh, with a search for the band edges over many further k-points): 26 s on 16 vCPUs (AMD EPYC).", "Together these used 50 vCPU-minutes.", "Of these, the runs added for a study of the band edges with spin–orbit coupling (methods run: r²SCAN, r²SCAN+SOC) used 18 vCPU-minutes.", "A calculation may also rest on runs that weren't added for it."]}}